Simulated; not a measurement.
{"formula": "Y2Co3NiP4", "space_group": "P-4m2", "property": "altermagnetism and spin splitting", "method": {"name": "r²SCAN", "program": "dft", "known_error": "Its classing of a given order agreed with a second analysis for all 137 antiferromagnets in our tests, so it is as sure as the calculated order and structure."}, "notes": ["The remaining notes are on the crystal's structure and ground state.", "r²SCAN puts the magnetic metals Cr, Fe and Co too low in energy beside many of their compounds, so one that has been made can seem unstable, most of all where that element is among its competing phases.", "r²SCAN can give a metal moments that are too large, or that the real one lacks, and can choose the wrong order."], "values": {"is_altermagnet": false, "largest_spin_moment_within_a_sphere_μB": 1.17}, "structure": {"cell": {"a": 3.913, "c": 9.052}, "sites": [["Y", "2g", 0, 0.5, 0.2559], ["Co", "1a", 0, 0, 0], ["Co", "2g", 0, 0.5, 0.6116], ["Ni", "1b", 0.5, 0.5, 0], ["P", "1c", 0.5, 0.5, 0.5], ["P", "1d", 0, 0, 0.5], ["P", "2g", 0, 0.5, 0.8612]], "relaxed_in": "r²SCAN", "starting_structure": "a calculated one from the Alexandria database"}, "ground_state": {"method": "r²SCAN", "program": "dft", "energy_above_hull_meV_per_atom": 22, "magnetic_order": "antiferromagnetic"}, "notes_on_the_results": {"notes": ["In the calculated order, spins are parallel out to 8.75 Å, and opposed in all of the Co1–Co1 pairs at 9.05 Å and in all at 9.86 Å. An element's sites are numbered as they come in the structure. The real crystal's pattern can be another.", "It isn't an altermagnet, since a translation takes one spin's atoms to the other's, which makes the two spins' bands the same at every k-point. None of the orders that were searched is one."]}}